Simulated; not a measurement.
{"title": "On bare bixbyite Y₂O₃(111), one Y atom takes 3 Cl and then 1 DME", "sort": "ligand addition", "process": "A model of a step in thermal atomic layer etching. Materials and reagents are varied systematically, so this pair needn't be a known or workable etch.", "surface": "bare bixbyite Y₂O₃(111). The reacting atom is one of the top Y atoms, chosen for its low coordination. It starts with 5 O as neighbours.", "notation": "Each energy is that of its equation's right side less the left, so it's negative where energy is released. What isn't in square brackets is a gas. DME is 1,2-dimethoxyethane.", "series": [{"series": "On oxides, a metal atom takes 3 Cl and then 1 DME", "what_changes": "the surface", "here": "bare bixbyite Y₂O₃(111)"}, {"series": "On the (111) face of a bixbyite oxide, a metal atom takes 3 Cl and then 1 DME", "what_changes": "the compound", "here": "Y₂O₃"}, {"series": "On bare bixbyite Y₂O₃(111), one Y atom takes 3 Cl and then 1 of a neutral base", "what_changes": "the ligand", "here": "DME"}], "method": {"slab": "The slab was cut from the bulk crystal, with 3 trilayers, of which the lowest is held. Its back is bare and relaxed. For this record DFT relaxed all but the 40 held atoms of the slab's 120 (Y₄₈O₇₂), in a periodic cell of 14.97 by 14.97 Å at 120° (1.94 nm²) that is 27.5 Å high.", "dft": "Plane-wave PAW DFT in our DFT code, with a cutoff of 570 eV (around which the plane waves fade out), the Γ point alone, Gaussian smearing of 0.02 eV and a dipole correction. Each gas is one molecule in a box, at the same cutoff. Structures were converged on r²SCAN+rVV10's own forces, to 0.03 eV/Å unless a doubt says otherwise, by our optimiser, in which a learned potential only chooses the next point. Each energy is then a single point with a search for lower electronic states, magnetic ones included. The values in HSE06-D3(BJ), rev-vdW-DF2, RPBE and ωB97M-V are such single points on r²SCAN+rVV10's structures, and not those methods' own minima or saddles. RPBE has no dispersion term, so can put a state that dispersion binds, as it does a large adsorbed molecule, far too high.", "search": "Each changed surface was searched with the potential PET-MAD-S 1.6, learned from r²SCAN without spin, with D3(BJ) added, in 480 to 1104 relaxations from random starts, short hot dynamics, ligands placed anew, hops of anions and hops of protons. Only forms in which every ligand is whole and bonded to the reacting atom, and no other metal atom has moved by over 1.6 Å, were counted. Those counts include a deeper search, from new starts and with more moves of anions, for the surface with 3 Cl on its Y atom and 3 H on its O atoms, the surface with 3 Cl and 1 DME on its Y atom and 3 H on its O atoms and the surface without its Y atom and with 3 H in its place. Some of its starts had the Cl and OH where other ligands' searches had put them. The vacancy was also searched without the limit on moves, which gained 0.1 eV at most. Molecules' shapes and spins were searched with the learned potential OrbMol-v2. DFT relaxed the lowest one or few of each, and its own lowest is given. A lower form may exist.", "crystal": "The bulk crystal is Y₂O₃ in the space group Ia-3, relaxed in r²SCAN+rVV10, with a 3×3×3 mesh of k-points."}, "known_errors": ["This sort of step hasn't been checked against measurements on surfaces.", "A search with twice the effort and another seed led DFT to a form of one of the changed surfaces over 0.1 eV lower in 11 of 46 repeated cases (by up to 1.33 eV). Those repeats were made without any deeper search. On halides, slabs with 1.5 to 2.1 times the atoms changed 12 cases' energies by 0.076 eV on average (2.1% of their mean size), and by at most 0.22. VASP, on the same structures and where it found the same total moments, changed 26 cases' energies by 0.035 eV on average (1.3% of their mean size), and by at most 0.18. A finer k-mesh changed 24 cases' energies by 0.007 eV on average (0.2% of their mean size), and by at most 0.08.", "With two or more ligands on the atom, one search alone can miss a far lower form. ", "Molecules and crystals passed our check of the changes between like cases, against measured or tabulated enthalpies, which include the vibrations that these energies lack. r²SCAN+rVV10's mean errors, with their shares of the enthalpies' mean size, were 0.17 eV (5%) for 19 sublimations of halides, 0.10 eV (9%) for 13 gaseous dimers and adducts, 0.31 eV (33%) for 9 gas reactions that each exchange two to four F for Cl (half of it from InF₃ alone) and 0.33 eV (35%) for 4 reactions that form gaseous acetylacetonates. In the first two groups its values mostly lie above the enthalpies. On r²SCAN+rVV10's structures the four shares were 4, 8, 50 and 52% in HSE06-D3(BJ); 11, 10, 39 and 46% in rev-vdW-DF2; 43, 42, 41 and 53% in RPBE; 4, 5, 35 and 24% in ωB97M-V.", "Energies are electronic ones, extrapolated to no smearing, with no zero-point, thermal or entropy terms and no spin–orbit coupling. They hold for this slab and coverage, and the slab's size wasn't varied for this case.", "These are differences between minima. No barrier was calculated, nor any decomposition of the ligands, and each gas is the one written molecule, though some would condense or form larger ones."], "values": [{"quantity": "energy to take up the last ligand", "definition": "[the surface with 3 Cl on its Y atom and 3 H on its O atoms] + DME → [the surface with 3 Cl and 1 DME on its Y atom and 3 H on its O atoms]", "eV": {"r²SCAN+rVV10": -0.75, "HSE06-D3(BJ)": -0.69, "rev-vdW-DF2": -0.68, "RPBE": 0.25, "ωB97M-V": -0.95}, "agreement": "The 4 methods with dispersion agree on the sign, and span 0.27 eV, or 36% of r²SCAN+rVV10's value. RPBE, without dispersion, has the opposite sign to r²SCAN+rVV10."}, {"quantity": "energy for the atom to leave with its ligands", "definition": "[the surface with 3 Cl and 1 DME on its Y atom and 3 H on its O atoms] → [the surface without its Y atom and with 3 H in its place] + YCl₃(DME)", "eV": {"r²SCAN+rVV10": 6.47, "HSE06-D3(BJ)": 6.63, "rev-vdW-DF2": 5.79, "RPBE": 3.35, "ωB97M-V": 6.88}, "agreement": "The 4 methods with dispersion agree on the sign, and span 1.09 eV, or 17% of r²SCAN+rVV10's value. RPBE, without dispersion, has the same sign as r²SCAN+rVV10."}, {"quantity": "energy of the whole removal from this site", "definition": "[the starting surface] + 3 HCl + DME → [the surface without its Y atom and with 3 H in its place] + YCl₃(DME)", "eV": {"r²SCAN+rVV10": -2.32, "HSE06-D3(BJ)": -2.19, "rev-vdW-DF2": -2.04, "RPBE": -1.99, "ωB97M-V": -2.23}, "agreement": "The 4 methods with dispersion agree on the sign, and span 0.28 eV, or 12% of r²SCAN+rVV10's value. RPBE, without dispersion, has the same sign as r²SCAN+rVV10."}, {"quantity": "energy of the whole removal from the bulk crystal", "definition": "[one Y atom's share of the bulk crystal] + 3 HCl + DME → YCl₃(DME) + 1.5 H₂O", "eV": {"r²SCAN+rVV10": -0.9, "HSE06-D3(BJ)": -0.79, "rev-vdW-DF2": -0.79, "RPBE": -1.11, "ωB97M-V": -0.85}, "agreement": "The 4 methods with dispersion agree on the sign, and span 0.11 eV, or 12% of r²SCAN+rVV10's value. RPBE, without dispersion, has the same sign as r²SCAN+rVV10."}], "notes": ["In the search for the surface with 3 Cl on its Y atom and 3 H on its O atoms, the learned potential met a form 0.67 eV below its own lowest, in which a ligand was no longer bonded to the reacting atom, and which DFT didn't calculate. That form was passed over, so the state may be metastable.", "With 3 Cl, 3 of the surface's own O have changed site. That state's energy includes this, on which the methods can differ much.", "In the search for the surface with 3 Cl and 1 DME on its Y atom and 3 H on its O atoms, the learned potential met a form 1.14 eV below its own lowest, in which a ligand was no longer bonded to the reacting atom, and which DFT didn't calculate. That form was passed over, so the state may be metastable.", "With 3 Cl and 1 DME, 1 Cl lies under the surface, and no way there was calculated. So that state's energy isn't that of binding on top.", "With 3 Cl and 1 DME, 2 of the surface's own O have changed site. That state's energy includes this, on which the methods can differ much."], "states": {"about": "All of these are r²SCAN+rVV10's, unless a key names another method. An atom's number is its place in the cell, and a bonded neighbour is any atom within about 1.3 times the sum of the covalent radii. A slab's gap and edges are those of the whole thin slab at its k-points, surface states and underside included, so they aren't the material's own. Where a molecule has no bound empty level, its LUMO is a state of its box. The dipole is the whole cell's, and is positive where its positive end is on top. Numbers differ from state to state. Positions are those of the reacting atom, its ligands and their bonded neighbours, or of the atoms around a vacancy, with the vacuum along +z.", "each": [{"state": "the starting surface", "formula": "Y₄₈O₇₂", "bonded_neighbours_Å": {"Y106": "O115 2.18, O80 2.20, O111 2.24, O109 2.24, O88 2.40"}, "bonds_that_tie_it_to_the_surface_Å": {"Y106": [2.18, 2.2, 2.24, 2.24, 2.4]}, "bader_charges_e": {"Y106": 2.19}, "gap_eV": {"r²SCAN+rVV10": 3.51, "HSE06-D3(BJ)": 4.38}, "band_edges_from_the_vacuum_eV": {"r²SCAN+rVV10": {"highest_filled": -5.7, "lowest_empty": -2.19}, "HSE06-D3(BJ)": {"highest_filled": -6.37, "lowest_empty": -1.99}}, "dipole_e_Å": 0.0}, {"state": "the surface with 3 Cl on its Y atom and 3 H on its O atoms", "formula": "Y₄₈H₃O₇₂Cl₃", "other_starts_relaxed_by_dft_lie_higher_by_eV": [0.62, 0.99, 1.55, 1.57, 1.78, 1.83], "bonded_neighbours_Å": {"Y106": "O109 2.10, O111 2.15, O88 2.21, Cl125 2.77, Cl121 2.79, Cl126 2.86", "H122": "O80 0.96", "H123": "O115 0.96", "H124": "O120 0.96"}, "bonds_that_tie_it_to_the_surface_Å": {"Y106": [2.1, 2.15, 2.21]}, "ligands'_bonds_to_metal_atoms_Å": ["Cl: Cl121–Y98 2.84, Cl121–Y103 2.80, Cl121–Y106 2.79", "Cl: Cl125–Y99 2.79, Cl125–Y106 2.77, Cl125–Y107 2.94", "Cl: Cl126–Y101 2.78, Cl126–Y104 2.82, Cl126–Y106 2.86"], "rise_from_its_starting_place_Å": -0.03, "bader_charges_e": {"Y106": 2.16, "Cl121": -0.8, "Cl125": -0.8, "Cl126": -0.8, "sum over the ligands": -2.4}, "gap_eV": {"r²SCAN+rVV10": 3.58, "HSE06-D3(BJ)": 4.45}, "dipole_e_Å": 0.04}, {"state": "the surface with 3 Cl and 1 DME on its Y atom and 3 H on its O atoms", "formula": "Y₄₈C₄H₁₃O₇₄Cl₃", "other_starts_relaxed_by_dft_lie_higher_by_eV": [0.16, 0.16, 1.72, 1.72, 1.92, 1.93, 1.99, 2.02, 2.04], "bonded_neighbours_Å": {"Y106": "O115 2.16, O111 2.17, O88 2.28, O127 2.43, Cl125 2.70, Cl124 2.96, Cl123 2.98", "H121": "O80 0.96", "H122": "O109 0.96", "H126": "O119 0.96"}, "bonds_that_tie_it_to_the_surface_Å": {"Y106": [2.16, 2.17, 2.28]}, "ligands'_bonds_to_metal_atoms_Å": ["Cl: Cl123–Y101 2.95, Cl123–Y104 2.80, Cl123–Y106 2.98", "Cl: Cl124–Y99 2.87, Cl124–Y103 2.97, Cl124–Y106 2.96", "Cl: Cl125–Y53 2.73, Cl125–Y60 2.74, Cl125–Y68 3.14, Cl125–Y106 2.70", "DME: O127–Y106 2.43, O131–Y107 2.57"], "rise_from_its_starting_place_Å": 0.79, "bader_charges_e": {"Y106": 2.19, "Cl123": -0.81, "Cl124": -0.81, "Cl125": -0.81, "O127": -1.16, "O131": -1.15, "sum over the ligands": -2.44}, "gap_eV": {"r²SCAN+rVV10": 3.57, "HSE06-D3(BJ)": 4.42}, "band_edges_from_the_vacuum_eV": {"r²SCAN+rVV10": {"highest_filled": -5.13, "lowest_empty": -1.56}, "HSE06-D3(BJ)": {"highest_filled": -5.8, "lowest_empty": -1.38}}, "dipole_e_Å": 0.58}, {"state": "DME", "formula": "C₄H₁₀O₂", "bader_charges_e": {"O5": -1.12}}, {"state": "the surface without its Y atom and with 3 H in its place", "formula": "Y₄₇H₃O₇₂", "other_starts_relaxed_by_dft_lie_higher_by_eV": [0.07, 0.17], "bonded_neighbours_Å": {"H120": "O108 0.97", "H121": "O110 0.96", "H122": "O114 0.96", "O80": "Y60 2.18, Y53 2.19, Y68 2.25", "O108": "H120 0.97, Y106 2.28, Y99 2.29", "O88": "Y99 2.20, Y68 2.22, Y103 2.22", "O114": "H122 0.96, Y103 2.25, Y98 2.29", "O110": "H121 0.96, Y104 2.28, Y101 2.30"}, "gap_eV": {"r²SCAN+rVV10": 3.47, "HSE06-D3(BJ)": 4.33}, "dipole_e_Å": 0.17}, {"state": "YCl₃(DME)", "formula": "YC₄H₁₀O₂Cl₃", "other_starts_relaxed_by_dft_lie_higher_by_eV": [0.07], "bonded_neighbours_Å": {"Y1": "O5 2.41, O9 2.43, Cl2 2.48, Cl3 2.48, Cl4 2.49"}, "bader_charges_e": {"Y1": 2.17, "Cl2": -0.74, "Cl3": -0.74, "Cl4": -0.75, "O5": -1.16, "O9": -1.15}, "homo_lumo_gap_eV": {"r²SCAN+rVV10": 5.96, "HSE06-D3(BJ)": 6.59}}, {"state": "HCl", "formula": "HCl", "bonded_neighbours_Å": {"H1": "Cl2 1.28"}, "bader_charges_e": {"H1": 0.29, "Cl2": -0.29}}, {"state": "H₂O", "formula": "H₂O", "bonded_neighbours_Å": {"H1": "O2 0.96"}, "bader_charges_e": {"H1": 0.57, "O2": -1.14}}]}, "run_times": ["r²SCAN+rVV10 relaxation in our DFT code, with the learned potential PET-MAD choosing the steps, 24 runs (120 to 142 atoms): 65 to 313 s each on 16 vCPUs (AMD EPYC, Intel Xeon).", "r²SCAN+rVV10 single point in our DFT code, with a search for lower electronic states, 24 runs (120 to 142 atoms): 119 to 465 s each on 16 vCPUs (AMD EPYC, AMD EPYC 9755, Intel Xeon, Intel Xeon 6975P-C, Intel Xeon Platinum 8375C).", "search for low forms with the learned potential PET-MAD and D3(BJ), 23 runs (122 to 150 atoms): 953 to 6,992 s each on 16 vCPUs (AMD EPYC, Intel Xeon).", "search for low forms with the learned potential PET-MAD and D3(BJ) (120 atoms): 2,345 s on 32 vCPUs (AMD EPYC).", "rev-vdW-DF2 single point in our DFT code, with a search for lower electronic states, 5 runs (120 to 142 atoms): 70 to 149 s each on 16 vCPUs (AMD EPYC, Intel Xeon).", "RPBE single point in our DFT code, with a search for lower electronic states, 5 runs (120 to 142 atoms): 60 to 105 s each on 16 vCPUs (AMD EPYC, Intel Xeon).", "HSE06-D3(BJ) single point in our DFT code, with a search for lower electronic states, 3 runs (120 to 122 atoms): 18 to 21 s each on one H200.", "ωB97M-V single point in our DFT code, with a search for lower electronic states, 2 runs (120 to 122 atoms): 44 to 51 s each on one H200.", "HSE06-D3(BJ) single point in our DFT code, with a search for lower electronic states, 2 runs (126 to 142 atoms): 24 to 26 s each on one H100.", "ωB97M-V single point in our DFT code, with a search for lower electronic states, 3 runs (122 to 142 atoms): 58 to 63 s each on one H100.", "search for a molecule's low forms with the learned potential OrbMol-v2, 4 runs (2 to 20 atoms): 8 to 45 s each on 8 vCPUs (AMD EPYC, Intel Xeon).", "r²SCAN+rVV10 relaxation of a molecule in our DFT code, with the learned potential OrbMol-v2 choosing the steps, 5 runs (2 to 20 atoms): 13 to 112 s each on 16 vCPUs (AMD EPYC, Intel Xeon).", "r²SCAN+rVV10 single point of a molecule in our DFT code, with a search for lower electronic states, 3 runs (2 to 16 atoms): 32 to 47 s each on 8 vCPUs (AMD EPYC).", "rev-vdW-DF2 single point of a molecule in our DFT code, with a search for lower electronic states, 3 runs (2 to 16 atoms): 18 to 30 s each on 8 vCPUs (AMD EPYC).", "RPBE single point of a molecule in our DFT code, with a search for lower electronic states, 3 runs (2 to 16 atoms): 9 to 15 s each on 8 vCPUs (AMD EPYC).", "HSE06-D3(BJ) single point of a molecule in our DFT code, with a search for lower electronic states (16 atoms): 13 s on one H200.", "ωB97M-V single point of a molecule in our DFT code, with a search for lower electronic states (16 atoms): 20 s on one H200.", "r²SCAN+rVV10 single point of a molecule in our DFT code, with a search for lower electronic states, 2 runs (20 atoms): 57 to 77 s each on 16 vCPUs (AMD EPYC, Intel Xeon).", "rev-vdW-DF2 single point of a molecule in our DFT code, with a search for lower electronic states (20 atoms): 82 s on 16 vCPUs (Intel Xeon).", "RPBE single point of a molecule in our DFT code, with a search for lower electronic states (20 atoms): 27 s on 16 vCPUs (Intel Xeon).", "HSE06-D3(BJ) single point of a molecule in our DFT code, with a search for lower electronic states (20 atoms): 12 s on one H100.", "ωB97M-V single point of a molecule in our DFT code, with a search for lower electronic states (20 atoms): 36 s on one H100.", "HSE06-D3(BJ) single point of a molecule in our DFT code, with a search for lower electronic states, 2 runs (2 to 3 atoms): 17 to 20 s each on 8 vCPUs (AMD EPYC).", "ωB97M-V single point of a molecule in our DFT code, with a search for lower electronic states, 2 runs (2 to 3 atoms): 60 to 66 s each on 8 vCPUs (AMD EPYC).", "r²SCAN+rVV10 single point of the bulk crystal in our DFT code, with a search for lower electronic states (40 atoms): 28 s on 16 vCPUs (AMD EPYC).", "rev-vdW-DF2 single point of the bulk crystal in our DFT code, with a search for lower electronic states (40 atoms): 12 s on 16 vCPUs (AMD EPYC).", "RPBE single point of the bulk crystal in our DFT code, with a search for lower electronic states (40 atoms): 16 s on 16 vCPUs (AMD EPYC).", "HSE06-D3(BJ) single point of the bulk crystal in our DFT code, with a search for lower electronic states (40 atoms): 26 s on one H200.", "ωB97M-V single point of the bulk crystal in our DFT code, with a search for lower electronic states (40 atoms): 66 s on one H200."]}